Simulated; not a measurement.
{"formula": "LiCeSi2", "space_group": "Pnma", "property": "orbital make-up of the electronic states", "method": {"name": "r²SCAN, with Löwdin's projections of the states", "program": "our DFT code", "known_error": "In our tests on 61 crystals, our DFT code and VASP agreed within 0.05 eV on a centre and 1 point on a share nine times in ten, but another choice of orbitals often changes a share by 10 to 60% of itself, and typically moves a centre by 0.1 eV, or by 0.3 for an early metal's d and 0.7 for a metal's p."}, "notes": ["Our DFT code projects the states on free atoms' orbitals, made orthogonal by Löwdin's method, and our own script averages over energy, so counts and shares are approximate.", "A shell's centre is the mean energy of the middle 80% of its filled states, over all its element's atoms, and its marks are the means around their 10% and 90% points. Its count includes its share of the bonds, so a formally empty shell has one too.", "Energies are from the Fermi level, and states are counted down to −12 eV, or −17 for Ce 5d and Si 3p. A shell may have gaps between its marks, so its centre is a mean and needn't be a level. Weight in a distant band can pull a mark far out, and the centre too.", "Densities of states are of both spins, and are converged to about 5%, except beside narrow peaks and in dips. Those at the Fermi level are averaged over about 0.1 eV, so beside a steep edge they take in its tail.", "The rest of the states lies in shells that aren't named, such as most elements' outer s, or in no orbital, as between the atoms. Most metals' empty p shells aren't projected on, so their neighbours' counts and shares take in part of that weight.", "The d shell of Ce is wide enough to take in part of the neighbours' states, so its weight in the filled states and at the Fermi level can be too high.", "These states are calculated without spin–orbit coupling, which would split Ce 4f.", "The remaining notes are on the crystal's structure and ground state.", "r²SCAN leaves the 4f electron of trivalent Ce at the Fermi level, which can make an insulator a metal. A partly filled 4f shell has several states in r²SCAN, and a calculation can end in one that is up to 0.1 eV per atom above the lowest.", "r²SCAN can give a metal moments that are too large, or that the real one lacks, and can choose the wrong order."], "values": {"filled_shells": {"Ce 5d": {"electrons_per_atom": 2.3, "centre_eV": -2.5, "lower_mark_eV": -7.4, "upper_mark_eV": -0.5}, "Ce 4f": {"electrons_per_atom": 1.1, "centre_eV": -0.37, "lower_mark_eV": -1.6, "upper_mark_eV": -0.1}, "Si 3p": {"electrons_per_atom": 3.0, "centre_eV": -2.97, "lower_mark_eV": -6.7, "upper_mark_eV": -1.2}}, "states_at_the_fermi_level_per_eV_per_atom": 0.41, "mean_states_per_eV_per_atom_in_ranges_from_the_fermi_level": {"−1.5 to 0 eV": 0.48, "−0.3 to 0 eV": 0.74, "0 to 0.3 eV": 0.45, "0 to 1.5 eV": 1.52}, "shares_at_the_fermi_level_percent": {"Ce 4f": 41, "Ce 5d": 34, "Si 3p": 19, "the rest": 6}, "states_at_the_fermi_level_per_eV_per_atom_of_its_element": {"Ce 5d": 0.56, "Ce 4f": 0.68, "Si 3p": 0.16}}, "structure": {"cell": {"a": 7.781, "b": 3.877, "c": 10.629}, "sites": [["Li", "4c", 0.0045, 0.25, 0.109], ["Ce", "4c", 0.3632, 0.25, 0.8653], ["Si", "4c", 0.2707, 0.25, 0.5734], ["Si", "4c", 0.3336, 0.25, 0.1792]], "relaxed_in": "r²SCAN", "starting_structure": "a calculated one from the Materials Project"}, "ground_state": {"method": "r²SCAN", "program": "our DFT code", "energy_above_hull_meV_per_atom": 0, "magnetic_order": "antiferromagnetic"}, "notes_on_the_results": {"notes": ["Within 1.5 eV of the Fermi level the density of states, per eV and atom and averaged over about 0.1 eV, is highest (3.87) at the upper end of that range. Within 1.5 eV of the Fermi level it is lowest (0.14) at −0.70 eV."]}, "run_times": {"this_property": ["Our DFT code, r²SCAN single point with density of states (32 atoms, 100 k-points, 567-point k-mesh for the density of states, spin-polarised): 7.0 min on 16 vCPUs (AMD EPYC)."]}}